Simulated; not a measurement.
{"formula": "CuCo4S8", "space_group": "F-43m", "property": "orbital make-up of the electronic states", "method": {"name": "r²SCAN, with Löwdin's projections of the states", "program": "our DFT code", "known_error": "In our tests on 61 crystals, our DFT code and VASP agreed within 0.05 eV on a centre and 1 point on a share nine times in ten, but another choice of orbitals often changes a share by 10 to 60% of itself, and typically moves a centre by 0.1 eV, or by 0.3 for an early metal's d and 0.7 for a metal's p."}, "notes": ["Our DFT code projects the states on free atoms' orbitals, made orthogonal by Löwdin's method, and our own script averages over energy, so counts and shares are approximate.", "A shell's centre is the mean energy of the middle 80% of its filled states, over all its element's atoms, and its marks are the means around their 10% and 90% points. Its count includes its share of the bonds, so a formally empty shell has one too.", "Energies are from the Fermi level, and states are counted down to −12 eV, or −17 for S 3p. A shell may have gaps between its marks, so its centre is a mean and needn't be a level. Weight in a distant band can pull a mark far out, and the centre too.", "Densities of states are of both spins, and are converged to about 5%, except beside narrow peaks and in dips. Those at the Fermi level are averaged over about 0.1 eV, so beside a steep edge they take in its tail.", "The rest of the states lies in shells that aren't named, such as most elements' outer s, or in no orbital, as between the atoms. Most metals' empty p shells aren't projected on, so their neighbours' counts and shares take in part of that weight."], "values": {"filled_shells": {"Cu 3d": {"electrons_per_atom": 9.5, "centre_eV": -2.98, "lower_mark_eV": -4.7, "upper_mark_eV": -1.6}, "Co 3d": {"electrons_per_atom": 7.6, "centre_eV": -1.88, "lower_mark_eV": -4.4, "upper_mark_eV": -0.6}, "S 3p": {"electrons_per_atom": 4.5, "centre_eV": -3.73, "lower_mark_eV": -6.1, "upper_mark_eV": -0.9}}, "states_at_the_fermi_level_per_eV_per_atom": 0.66, "mean_states_per_eV_per_atom_in_ranges_from_the_fermi_level": {"−1.5 to 0 eV": 1.18, "−0.3 to 0 eV": 0.49, "0 to 0.3 eV": 0.64, "0 to 1.5 eV": 0.24}, "shares_at_the_fermi_level_percent": {"S 3p": 55, "Co 3d": 36, "Cu 3d": 6, "the rest": 3}, "states_at_the_fermi_level_per_eV_per_atom_of_its_element": {"Cu 3d": 0.52, "Co 3d": 0.78, "S 3p": 0.59}}, "structure": {"cell": {"a": 9.368}, "sites": [["Cu", "4a", 0, 0, 0], ["Co", "16e", 0.3777, 0.3777, 0.3777], ["S", "16e", 0.1366, 0.1366, 0.1366], ["S", "16e", 0.6143, 0.6143, 0.6143]], "relaxed_in": "r²SCAN", "starting_structure": "a calculated one from the Alexandria database"}, "ground_state": {"method": "r²SCAN", "program": "our DFT code", "energy_above_hull_meV_per_atom": 64, "magnetic_order": "none"}, "notes_on_the_results": {"notes": ["Within 1.5 eV of the Fermi level the density of states, per eV and atom and averaged over about 0.1 eV, is highest (2.63) at −1.10 eV. It stays above half of that from −1.23 to −0.88 eV. Unaveraged, it is under 0.002, as in a gap or a very light band, from about +0.42 to +1.07 eV."]}, "run_times": {"this_property": ["Our DFT code, r²SCAN single point with density of states (13 atoms, 7×7×7 k-mesh, 12×12×12 k-mesh for the density of states): 16 s on 16 vCPUs (AMD EPYC)."]}}